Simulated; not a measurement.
{"formula": "Ba2CaCu2HgO6", "space_group": "P4/mmm", "property": "a calculation that gave no result", "of": {"calculation": "magnetocrystalline anisotropy", "settings": {"functional": "r2SCAN", "self-consistent": false}}, "method": {"name": "magnetocrystalline anisotropy, for the crystal as relaxed in r²SCAN+U (U = 3 eV on Cu)", "program": "dft"}, "notes": ["The remaining notes are on the crystal's structure and ground state.", "In our tests on ten oxides and oxychlorides of divalent Cu, the gap in r²SCAN with a U missed measured ones by 0.4 eV on average, and was from 1.0 too narrow to 0.4 too wide.", "r²SCAN+U can choose the wrong magnetic order, or give one to a crystal that really has none."], "structure": {"cell": {"a": 3.874, "c": 12.791}, "sites": [["Ba", "2g", 0, 0, 0.2704], ["Ca", "1a", 0, 0, 0], ["Cu", "2h", 0.5, 0.5, 0.1178], ["Hg", "1d", 0.5, 0.5, 0.5], ["O", "2h", 0.5, 0.5, 0.3457], ["O", "4i", 0, 0.5, 0.1215]], "relaxed_in": "r²SCAN+U (U = 3 eV on Cu)", "starting_structure": "a calculated one from the Materials Project"}, "ground_state": {"method": "r²SCAN+U", "program": "dft", "energy_above_hull_meV_per_atom": 2, "magnetic_order": "antiferromagnetic"}, "notes_on_the_results": {"notes": ["The anisotropy is not settled, since the spins' response to spin–orbit coupling could not be solved in second variation. Self-consistent runs, which don't need that response, weren't made."]}, "run_times": {"this_calculation": ["r²SCAN single point with force-theorem magnetic anisotropy, stopped by an error (24 atoms, 36 k-points, spin-polarised): 42 s on 16 vCPUs (AMD EPYC).", "r²SCAN single point (24 atoms, 36 k-points, spin-polarised): 34 s on 4 vCPUs (AMD EPYC).", "r²SCAN single point (24 atoms, 75 k-points, spin-polarised): 19 s on 16 vCPUs (AMD EPYC).", "pymatgen, Ewald sums of magnetic dipoles: 1 s on 4 vCPUs (Intel Xeon).", "Together these used 19 vCPU-minutes."]}}